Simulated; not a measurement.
{"material": "CaSnO₃/SrSnO₃ on NdScO₃(001)", "family": "junctions of perovskite oxides", "design": {"substrate": "NdScO3", "face": "001", "first": "CaSnO3", "second": "SrSnO3"}, "junction": "CaSnO₃/SrSnO₃ on NdScO₃(001)", "structure": "perovskite", "substrate": "NdScO₃", "face": "(001)", "method": {"program": "dft", "version": "0.2.0 for most permittivities and relaxations of superlattices", "settings": "PAW at 520 eV. Each layer is relaxed in r²SCAN as a strained bulk crystal. Its band edges are those of a dielectric-dependent hybrid, which is PBE0 with its share of exact exchange set once to the inverse of the layer's electronic permittivity in r²SCAN. r²SCAN adds the shifts from a finer k-mesh and from spin–orbit coupling. The potentials at the atoms of an r²SCAN superlattice line up the two layers, whose middles are held while the interfaces relax, and the barriers are the mean of its two interfaces'."}, "check_against_measurements": {"summary": "The barrier for holes was compared with five measured junctions (Schafranek et al., 2011; Treske et al., 2015; Baniecki et al., 2017; Kim et al., 2019; Hoffmann et al., 2026), which are too few for a verdict. Two of the five are photoemission values that their authors think 0.3 and 0.4 eV too small, and two more junctions were left out since laboratories disagree. Its mean error was 0.58 eV in a value, more than the measured values' mean size of 0.34 eV, and 0.43 eV in a change between two junctions, which beats predicting no change (0.73 eV) only through one of the five. Two barriers calculated as 1.1 eV were measured as 0.16 and 0.30 eV, and one calculated as −0.54 eV as 0.15 eV. HSE06, which hadn't been chosen beforehand, did better on the same five, with 0.37 eV in a value and 0.16 eV in a change. The barrier for electrons did worse than predicting no change, with a mean error of 1.2 eV on six junctions, whose values were derived from valence offsets and gaps, or from tunnelling fits that their authors call underestimates (Kim et al., 2017 and 2019; Cho et al., 2021). Alloys and the gaps are unchecked.", "properties": {"barrier for holes": {"bar": "missed, with too few cases, an error in a change of 0.43 eV, against a bar of 0.35 and 0.73 for predicting no change, and an error in a value of 0.58 eV, against a bar of 0.17", "least_change_taken_as_resolved": "0.75 eV"}}, "failed": {"barrier for electrons": "an error in a change of 0.83 eV, against a bar of 0.13 and 0.27 for predicting no change"}}, "warnings": "An alloy is one small ordered cell, the interfaces are undoped, and the atoms don't vibrate. Whether a layer could be grown, or would relax its strain, separate or take another structure, is untested. Each bulk layer keeps a centre of inversion, so a ferroelectric is calculated unpolarised. The superlattice's free planes can polarise. In five junctions with a titanate, barring their moves in the plane changed the r²SCAN line-up by up to 0.05 eV. Relaxed in the DFT code's r²SCAN, eleven alloys' lattice constants lay from 0.1% below to 0.8% above the interpolated ones, so an alloy's strains can be out by that much. Two B cations in equal amounts are in rock-salt order, whose gap may be far from a random alloy's. The layers share an AO plane at one interface and a BO₂ plane at the other, and the barriers are the mean of the two. Those planes leave no charge even where the cations' valences differ, so any electron gas is left out.", "definitions": "The barrier for electrons is the second layer's conduction edge less the first's, and that for holes is the first's valence edge less the second's. Of the four methods, the last is the result, and the only one that the check against measurements speaks of. The substrate only sets the lattice in the plane. Strain is positive under tension, against a lattice that in an alloy is interpolated linearly between calculated ones.", "barriers_from_the_first_layer_into_the_second_eV": {"r²SCAN": {"electrons": -0.222, "holes": -0.116}, "HSE06": {"electrons": -0.245, "holes": -0.063}, "dielectric-dependent hybrid": {"electrons": -0.237, "holes": -0.047}, "that hybrid with spin–orbit coupling": {"electrons": -0.236, "holes": -0.046}}, "calculated_alignment": "between straddling and staggered, as one barrier is under 0.1 eV", "layers": [{"material": "CaSnO₃", "is_an_ordered_model_of_an_alloy": false, "strains_along_the_cell_vectors_in_the_plane_percent": [1.61, 1.61], "principal_strains_in_the_plane_percent": [1.61, 1.61], "strain_along_the_growth_percent": -1.16, "mean_bonds_A": {"Sn–O": 2.076}, "mean_B_O_B_angles_degrees": {"in the plane": 148.6, "across the plane": 144.2}, "electronic_permittivity_r2scan": 3.98, "share_of_exact_exchange": 0.251, "orbitals_of_the_edges_r2scan": {"valence": {"O 2p": 0.991, "Sn 4d": 0.006}, "conduction": {"O 2s": 0.236, "O 2p": 0.239, "Sn 5s": 0.381, "Ca 3s": 0.006, "Ca 4s": 0.137}}, "gap_eV": {"r²SCAN": 3.069, "HSE06": 3.958, "dielectric-dependent hybrid": 4.69, "that hybrid with spin–orbit coupling": 4.693}, "structure_before_relaxing_A": {"symbols": ["O", "O", "O", "O", "O", "O", "O", "O", "O", "O", "O", "O", "Sn", "Sn", "Sn", "Sn", "Ca", "Ca", "Ca", "Ca"], "cell": [[5.683, 0.0, 0.0], [0.0, 5.683, 0.0], [0.0, 0.0, 7.833609]], "positions": [[1.278675, 1.562825, -0.195857], [4.120175, 1.278675, 0.195857], [1.562825, 4.404325, -0.195857], [4.404325, 4.120175, 0.195857], [0.284125, 0.0, 1.958402], [2.557375, 2.8415, 1.958402], [1.278675, 1.562825, 4.112662], [4.120175, 1.278675, 3.720947], [1.562825, 4.404325, 4.112662], [4.404325, 4.120175, 3.720947], [-0.284125, 0.0, 5.875207], [3.125625, 2.8415, 5.875207], [0.0, 0.0, 0.0], [2.8415, 2.8415, 0.0], [0.0, 0.0, 3.916804], [2.8415, 2.8415, 3.916804], [2.8415, 0.0, 1.958402], [0.0, 2.8415, 1.958402], [2.8415, 0.0, 5.875207], [0.0, 2.8415, 5.875207]]}, "structure_after_relaxing_A": {"symbols": ["O", "O", "O", "O", "O", "O", "O", "O", "O", "O", "O", "O", "Sn", "Sn", "Sn", "Sn", "Ca", "Ca", "Ca", "Ca"], "cell": [[5.683, 0.0, 0.0], [0.0, 5.683, 0.0], [0.0, 0.0, 7.817549]], "positions": [[1.146789, 1.685849, 7.40075], [3.988289, 1.155651, 0.4168], [1.694711, 4.527349, 7.40075], [4.536211, 3.997151, 0.4168], [0.590852, 0.222163, 1.954387], [2.250648, 3.063663, 1.954387], [1.146789, 1.685849, 4.325575], [3.988289, 1.155651, 3.491975], [1.694711, 4.527349, 4.325575], [4.536211, 3.997151, 3.491975], [5.092148, -0.222163, 5.863162], [3.432352, 2.619337, 5.863162], [0.0, -0.0, -0.0], [2.8415, 2.8415, -0.0], [0.0, -0.0, 3.908775], [2.8415, 2.8415, 3.908775], [2.903618, -0.272149, 1.954387], [-0.062118, 2.569351, 1.954387], [2.779382, 0.272149, 5.863162], [0.062118, 3.113649, 5.863162]]}}, {"material": "SrSnO₃", "is_an_ordered_model_of_an_alloy": false, "strains_along_the_cell_vectors_in_the_plane_percent": [-0.7, -0.7], "principal_strains_in_the_plane_percent": [-0.7, -0.7], "strain_along_the_growth_percent": 0.51, "mean_bonds_A": {"Sn–O": 2.055}, "mean_B_O_B_angles_degrees": {"in the plane": 157.5, "across the plane": 159.3}, "electronic_permittivity_r2scan": 3.96, "share_of_exact_exchange": 0.253, "orbitals_of_the_edges_r2scan": {"valence": {"O 2p": 0.992, "Sr 4p": 0.005}, "conduction": {"O 2s": 0.24, "O 2p": 0.202, "Sn 5s": 0.458, "Sr 4s": 0.008, "Sr 5s": 0.092}}, "gap_eV": {"r²SCAN": 2.73, "HSE06": 3.651, "dielectric-dependent hybrid": 4.406, "that hybrid with spin–orbit coupling": 4.411}, "structure_before_relaxing_A": {"symbols": ["O", "O", "O", "O", "O", "O", "O", "O", "O", "O", "O", "O", "Sn", "Sn", "Sn", "Sn", "Sr", "Sr", "Sr", "Sr"], "cell": [[5.683, 0.0, 0.0], [0.0, 5.683, 0.0], [0.0, 0.0, 8.128134]], "positions": [[1.278675, 1.562825, -0.203192], [4.120175, 1.278675, 0.203192], [1.562825, 4.404325, -0.203192], [4.404325, 4.120175, 0.203192], [0.284166, 0.0, 2.032033], [2.557334, 2.8415, 2.032033], [1.278675, 1.562825, 4.267259], [4.120175, 1.278675, 3.860875], [1.562825, 4.404325, 4.267259], [4.404325, 4.120175, 3.860875], [-0.284166, 0.0, 6.0961], [3.125666, 2.8415, 6.0961], [0.0, 0.0, 0.0], [2.8415, 2.8415, 0.0], [0.0, 0.0, 4.064067], [2.8415, 2.8415, 4.064067], [2.8415, 0.0, 2.032033], [0.0, 2.8415, 2.032033], [2.8415, 0.0, 6.0961], [0.0, 2.8415, 6.0961]]}, "structure_after_relaxing_A": {"symbols": ["O", "O", "O", "O", "O", "O", "O", "O", "O", "O", "O", "O", "Sn", "Sn", "Sn", "Sn", "Sr", "Sr", "Sr", "Sr"], "cell": [[5.683, 0.0, 0.0], [0.0, 5.683, 0.0], [0.0, 0.0, 8.135002]], "positions": [[1.215596, 1.624338, 7.858561], [4.057096, 1.217162, 0.276441], [1.625904, 4.465838, 7.858561], [4.467404, 4.058662, 0.276441], [0.364585, 0.070039, 2.033751], [2.476915, 2.911539, 2.033751], [1.215596, 1.624338, 4.343943], [4.057096, 1.217162, 3.79106], [1.625904, 4.465838, 4.343943], [4.467404, 4.058662, 3.79106], [5.318415, -0.070039, 6.101252], [3.206085, 2.771461, 6.101252], [0.0, -0.0, -0.0], [2.8415, 2.8415, -0.0], [0.0, -0.0, 4.067501], [2.8415, 2.8415, 4.067501], [2.871089, -0.152507, 2.033751], [-0.029589, 2.688993, 2.033751], [2.811911, 0.152507, 6.101252], [0.029589, 2.994007, 6.101252]]}}], "superlattice": {"thicknesses_A": {"CaSnO₃": 21.5, "SrSnO₃": 26.4}, "atoms_held": [1, 3, 6, 8, 11, 14, 17, 20, 23, 26, 29, 31, 34, 36, 39, 42, 45, 48, 51, 53, 56, 59, 63, 66, 70, 73, 76, 79, 82, 85, 89, 92, 95, 98, 102, 105, 108, 111, 115, 118], "structure_before_relaxing_A": {"symbols": ["O", "O", "O", "O", "O", "O", "O", "O", "O", "O", "O", "O", "O", "O", "O", "O", "O", "O", "O", "O", "O", "O", "O", "O", "O", "O", "O", "O", "O", "O", "O", "O", "O", "Sn", "Sn", "Sn", "Sn", "Sn", "Sn", "Sn", "Sn", "Sn", "Sn", "Sn", "Ca", "Ca", "Ca", "Ca", "Ca", "Ca", "Ca", "Ca", "Ca", "Ca", "Ca", "O", "O", "O", "O", "O", "O", "O", "O", "O", "O", "O", "O", "O", "O", "O", "O", "O", "O", "O", "O", "O", "O", "O", "O", "O", "O", "O", "O", "O", "O", "O", "O", "O", "O", "O", "O", "O", "O", "O", "Sn", "Sn", "Sn", "Sn", "Sn", "Sn", "Sn", "Sn", "Sn", "Sn", "Sn", "Sn", "Sn", "Sr", "Sr", "Sr", "Sr", "Sr", "Sr", "Sr", "Sr", "Sr", "Sr", "Sr", "Sr", "Sr"], "cell": [[5.683, 0.0, 0.0], [0.0, 5.683, 0.0], [0.0, 0.0, 47.937016]], "positions": [[1.146789, 1.685849, 47.520217], [1.146789, 1.685849, 7.40075], [1.146789, 1.685849, 15.218299], [3.988289, 1.155651, 8.234349], [3.988289, 1.155651, 16.051898], [1.694711, 4.527349, 47.520217], [1.694711, 4.527349, 7.40075], [1.694711, 4.527349, 15.218299], [4.536211, 3.997151, 8.234349], [4.536211, 3.997151, 16.051898], [0.590852, 0.222163, 1.954387], [0.590852, 0.222163, 9.771936], [0.590852, 0.222163, 17.589485], [2.250648, 3.063663, 1.954387], [2.250648, 3.063663, 9.771936], [2.250648, 3.063663, 17.589485], [1.146789, 1.685849, 4.325575], [1.146789, 1.685849, 12.143124], [1.146789, 1.685849, 19.960673], [3.988289, 1.155651, 3.491975], [3.988289, 1.155651, 11.309524], [3.988289, 1.155651, 19.127073], [1.694711, 4.527349, 4.325575], [1.694711, 4.527349, 12.143124], [1.694711, 4.527349, 19.960673], [4.536211, 3.997151, 3.491975], [4.536211, 3.997151, 11.309524], [4.536211, 3.997151, 19.127073], [5.092148, 5.460837, 5.863162], [5.092148, 5.460837, 13.680711], [3.432352, 2.619337, 5.863162], [3.432352, 2.619337, 13.680711], [3.432352, 2.619337, 21.49826], [0.0, 0.0, -0.0], [0.0, 0.0, 7.817549], [0.0, 0.0, 15.635098], [2.8415, 2.8415, 7.817549], [2.8415, 2.8415, 15.635098], [0.0, 0.0, 3.908775], [0.0, 0.0, 11.726324], [0.0, 0.0, 19.543873], [2.8415, 2.8415, 3.908775], [2.8415, 2.8415, 11.726324], [2.8415, 2.8415, 19.543873], [2.903618, 5.410851, 1.954387], [2.903618, 5.410851, 9.771936], [2.903618, 5.410851, 17.589485], [5.620882, 2.569351, 1.954387], [5.620882, 2.569351, 9.771936], [5.620882, 2.569351, 17.589485], [2.779382, 0.272149, 5.863162], [2.779382, 0.272149, 13.680711], [0.062118, 3.113649, 5.863162], [0.062118, 3.113649, 13.680711], [0.062118, 3.113649, 21.49826], [1.215596, 1.624338, 23.255569], [1.215596, 1.624338, 31.390571], [1.215596, 1.624338, 39.525573], [4.057096, 1.217162, 23.808451], [4.057096, 1.217162, 31.943453], [4.057096, 1.217162, 40.078455], [4.057096, 1.217162, 0.276441], [1.625904, 4.465838, 23.255569], [1.625904, 4.465838, 31.390571], [1.625904, 4.465838, 39.525573], [4.467404, 4.058662, 23.808451], [4.467404, 4.058662, 31.943453], [4.467404, 4.058662, 40.078455], [4.467404, 4.058662, 0.276441], [0.364585, 0.070039, 25.565761], [0.364585, 0.070039, 33.700763], [0.364585, 0.070039, 41.835765], [2.476915, 2.911539, 25.565761], [2.476915, 2.911539, 33.700763], [2.476915, 2.911539, 41.835765], [1.215596, 1.624338, 27.875953], [1.215596, 1.624338, 36.010955], [1.215596, 1.624338, 44.145957], [4.057096, 1.217162, 27.32307], [4.057096, 1.217162, 35.458072], [4.057096, 1.217162, 43.593074], [1.625904, 4.465838, 27.875953], [1.625904, 4.465838, 36.010955], [1.625904, 4.465838, 44.145957], [4.467404, 4.058662, 27.32307], [4.467404, 4.058662, 35.458072], [4.467404, 4.058662, 43.593074], [5.318415, 5.612961, 21.49826], [5.318415, 5.612961, 29.633262], [5.318415, 5.612961, 37.768264], [5.318415, 5.612961, 45.903266], [3.206085, 2.771461, 29.633262], [3.206085, 2.771461, 37.768264], [3.206085, 2.771461, 45.903266], [0.0, 0.0, 23.53201], [0.0, 0.0, 31.667012], [0.0, 0.0, 39.802014], [2.8415, 2.8415, 23.53201], [2.8415, 2.8415, 31.667012], [2.8415, 2.8415, 39.802014], [2.8415, 2.8415, -0.0], [0.0, 0.0, 27.599511], [0.0, 0.0, 35.734513], [0.0, 0.0, 43.869515], [2.8415, 2.8415, 27.599511], [2.8415, 2.8415, 35.734513], [2.8415, 2.8415, 43.869515], [2.871089, 5.530493, 25.565761], [2.871089, 5.530493, 33.700763], [2.871089, 5.530493, 41.835765], [5.653411, 2.688993, 25.565761], [5.653411, 2.688993, 33.700763], [5.653411, 2.688993, 41.835765], [2.811911, 0.152507, 21.49826], [2.811911, 0.152507, 29.633262], [2.811911, 0.152507, 37.768264], [2.811911, 0.152507, 45.903266], [0.029589, 2.994007, 29.633262], [0.029589, 2.994007, 37.768264], [0.029589, 2.994007, 45.903266]]}, "structure_after_relaxing_A": {"symbols": ["O", "O", "O", "O", "O", "O", "O", "O", "O", "O", "O", "O", "O", "O", "O", "O", "O", "O", "O", "O", "O", "O", "O", "O", "O", "O", "O", "O", "O", "O", "O", "O", "O", "Sn", "Sn", "Sn", "Sn", "Sn", "Sn", "Sn", "Sn", "Sn", "Sn", "Sn", "Ca", "Ca", "Ca", "Ca", "Ca", "Ca", "Ca", "Ca", "Ca", "Ca", "Ca", "O", "O", "O", "O", "O", "O", "O", "O", "O", "O", "O", "O", "O", "O", "O", "O", "O", "O", "O", "O", "O", "O", "O", "O", "O", "O", "O", "O", "O", "O", "O", "O", "O", "O", "O", "O", "O", "O", "O", "Sn", "Sn", "Sn", "Sn", "Sn", "Sn", "Sn", "Sn", "Sn", "Sn", "Sn", "Sn", "Sn", "Sr", "Sr", "Sr", "Sr", "Sr", "Sr", "Sr", "Sr", "Sr", "Sr", "Sr", "Sr", "Sr"], "cell": [[5.683, 0.0, 0.0], [0.0, 5.683, 0.0], [0.0, 0.0, 47.937016]], "positions": [[1.176669, 1.654774, 47.593992], [1.146789, 1.685849, 7.40075], [1.149852, 1.681908, 15.2067], [3.988289, 1.155651, 8.234349], [3.988878, 1.155344, 16.057449], [1.664368, 4.496236, 47.593855], [1.694711, 4.527349, 7.40075], [1.696715, 4.528884, 15.225003], [4.536211, 3.997151, 8.234349], [4.536984, 3.998294, 16.05675], [0.573396, 0.209692, 1.962586], [0.590852, 0.222163, 9.771936], [0.584377, 0.235058, 17.589221], [2.267978, 3.05151, 1.962602], [2.250648, 3.063663, 9.771936], [2.25239, 3.044019, 17.582108], [1.148006, 1.680022, 4.328688], [1.146789, 1.685849, 12.143124], [1.123986, 1.699213, 19.96396], [3.984823, 1.149486, 3.483535], [3.988289, 1.155651, 11.309524], [3.982387, 1.160064, 19.161898], [1.693603, 4.521606, 4.328716], [1.694711, 4.527349, 12.143124], [1.64184, 4.483813, 19.900164], [4.539859, 3.990862, 3.483756], [4.536211, 3.997151, 11.309524], [4.49368, 4.025871, 19.138992], [5.087718, 5.45785, 5.864203], [5.092148, 5.460837, 13.680711], [3.436767, 2.616337, 5.864182], [3.432352, 2.619337, 13.680711], [3.379725, 2.75541, 21.531266], [0.014736, -0.011267, -0.000787], [0.0, 0.0, 7.817549], [-0.00092, 0.004678, 15.63481], [2.8415, 2.8415, 7.817549], [2.841695, 2.838431, 15.633215], [-0.004231, -0.002057, 3.912376], [0.0, 0.0, 11.726324], [-0.000366, -0.000236, 19.540642], [2.84579, 2.839475, 3.912356], [2.8415, 2.8415, 11.726324], [2.820729, 2.833798, 19.545222], [2.893856, 5.414373, 1.939033], [2.903618, 5.410851, 9.771936], [2.898189, 5.40301, 17.586898], [5.630647, 2.572786, 1.93907], [5.620882, 2.569351, 9.771936], [5.615832, 2.584968, 17.60969], [2.775774, 0.272317, 5.862029], [2.779382, 0.272149, 13.680711], [0.065733, 3.113771, 5.861946], [0.062118, 3.113649, 13.680711], [0.049969, 3.099854, 21.558304], [1.167936, 1.672411, 23.177358], [1.215596, 1.624338, 31.390571], [1.216834, 1.624325, 39.524781], [4.027745, 1.202422, 23.846461], [4.057096, 1.217162, 31.943453], [4.05835, 1.220145, 40.078529], [4.018433, 1.176585, 0.361297], [1.610724, 4.459283, 23.243571], [1.625904, 4.465838, 31.390571], [1.624548, 4.465831, 39.524861], [4.464376, 4.06303, 23.860848], [4.467404, 4.058662, 31.943453], [4.465994, 4.061652, 40.078563], [4.50561, 4.018149, 0.36168], [0.385282, 0.09616, 25.562571], [0.364585, 0.070039, 33.700763], [0.367349, 0.072965, 41.836374], [2.458211, 2.900956, 25.565167], [2.476915, 2.911539, 33.700763], [2.473872, 2.914112, 41.836388], [1.221898, 1.618375, 27.892308], [1.215596, 1.624338, 36.010955], [1.223309, 1.62154, 44.147899], [4.062928, 1.221282, 27.326161], [4.057096, 1.217162, 35.458072], [4.06494, 1.230002, 43.580347], [1.623015, 4.462182, 27.875132], [1.625904, 4.465838, 36.010955], [1.617813, 4.463087, 44.147587], [4.462242, 4.065662, 27.31657], [4.467404, 4.058662, 35.458072], [4.459201, 4.071515, 43.579931], [5.249041, 5.477361, 21.534612], [5.317342, 5.610031, 29.633053], [5.318415, 5.612961, 37.768264], [5.287191, 5.604616, 45.907064], [3.208211, 2.774891, 29.632836], [3.206085, 2.771461, 37.768264], [3.236846, 2.763681, 45.907016], [-0.013633, 0.013277, 23.536083], [0.0, 0.0, 31.667012], [0.000141, 0.001417, 39.802315], [2.845531, 2.847208, 23.530452], [2.8415, 2.8415, 31.667012], [2.841215, 2.8429, 39.802331], [2.826356, 2.830395, -0.000813], [0.003007, 0.001818, 27.599131], [0.0, 0.0, 35.734513], [-0.004046, 0.005881, 43.870284], [2.839578, 2.837837, 27.598734], [2.8415, 2.8415, 35.734513], [2.845189, 2.847418, 43.87029], [2.876259, 5.5139, 25.587665], [2.871089, 5.530493, 33.700763], [2.870719, 5.53413, 41.833234], [5.647584, 2.688754, 25.566185], [5.653411, 2.688993, 33.700763], [5.653542, 2.692588, 41.833182], [2.80118, 0.19133, 21.553778], [2.812158, 0.151577, 29.634564], [2.811911, 0.152507, 37.768264], [2.803573, 0.172861, 45.883528], [0.029417, 2.994858, 29.634796], [0.029589, 2.994007, 37.768264], [0.037452, 3.014209, 45.883581]]}}, "run_times": ["r²SCAN relaxation of a strained layer in the DFT code, 4 runs (20 atoms): 37 to 114 s each on 16 vCPUs (AMD EPYC, Intel Xeon).", "r²SCAN bands and permittivity of a strained layer in the DFT code, 2 runs (20 atoms): 52 to 162 s each on 16 vCPUs (AMD EPYC).", "r²SCAN, HSE06, dielectric-dependent hybrid and spin–orbit levels of a strained layer in the DFT code, 2 runs (20 atoms): 158 to 210 s each on 16 vCPUs (AMD EPYC, Intel Xeon).", "r²SCAN relaxation of the superlattice (120 atoms): 164 s on 16 vCPUs (Intel Xeon)."]}